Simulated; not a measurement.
{"formula": "BaNbSbO6", "space_group": "P-31c", "property": "infrared spectrum", "method": {"name": "r²SCAN, from the harmonic vibrations at Γ and the Born charges", "program": "dft", "known_error": "In our tests of r²SCAN on 200 measured infrared and Raman lines of 41 crystals, half of the frequencies were within 1.6% and nine in ten within 7%, soft ones worst, but no intensity was compared with a measurement."}, "notes": ["By symmetry, the optical modes are 3A1g + 8Eg, seen in Raman spectra alone; 5A2u + 9Eu, seen in infrared spectra alone; and 4A1u + 5A2g, seen in neither.", "Only a few kinds of bond are examined in naming a mode's motion, so it may also stretch others.", "The lines are at their harmonic, transverse frequencies. Stability away from Γ wasn't calculated. Intensities are areas, averaged over directions and for a mole of the formula as it's written. A relative one has the largest as 100, and is null where symmetry forbids the line. Brackets give the direction of the field that is absorbed. Only the main shares of the kinetic energy are given.", "The values leave out spin–orbit coupling.", "The remaining notes are on the crystal's structure and ground state.", "In a wide-gap oxide of Ti, V, Nb, Ta, Mo or W, the gap in r²SCAN is typically 0 to 15% below the measured edge of absorption, by our tests."], "values": {"infrared_active_lines": 14, "strongest_line_cm-1": 439, "its_intensity_km_per_mol": 2948, "total_intensity_km_per_mol": 8135, "highest_polar_longitudinal_frequency_cm-1": 701, "lines": [{"frequency_cm-1": 57, "symmetry": "Eg", "relative_intensity": null, "raman_active": true, "kinetic_energy": "Sb 40%, O 31%, Nb 30%"}, {"frequency_cm-1": 73, "symmetry": "Eu (⊥ c)", "relative_intensity": 0, "raman_active": false, "kinetic_energy": "Ba 100%"}, {"frequency_cm-1": 82, "symmetry": "A2u (∥ c)", "relative_intensity": 4, "raman_active": false, "kinetic_energy": "Sb 41%, Ba 30%, O 15%"}, {"frequency_cm-1": 88, "symmetry": "A2g", "relative_intensity": null, "raman_active": false, "kinetic_energy": "Sb 34%, O 34%, Nb 31%"}, {"frequency_cm-1": 90, "symmetry": "Eu (⊥ c)", "relative_intensity": 5, "raman_active": false, "kinetic_energy": "Ba 69%"}, {"frequency_cm-1": 105, "symmetry": "A2g", "relative_intensity": null, "raman_active": false, "kinetic_energy": "Nb 51%, Sb 45%"}, {"frequency_cm-1": 120, "symmetry": "A2u (∥ c)", "relative_intensity": 1, "raman_active": false, "kinetic_energy": "Nb 47%, Ba 30%, O 16%"}, {"frequency_cm-1": 139, "symmetry": "A1u", "relative_intensity": null, "raman_active": false, "kinetic_energy": "Ba 98%"}, {"frequency_cm-1": 165, "symmetry": "Eu (⊥ c)", "relative_intensity": 0, "raman_active": false, "kinetic_energy": "O 99%"}, {"frequency_cm-1": 180, "symmetry": "Eg", "relative_intensity": null, "raman_active": true, "kinetic_energy": "O 98%"}, {"frequency_cm-1": 225, "symmetry": "A2u (∥ c)", "relative_intensity": 0, "raman_active": false, "kinetic_energy": "O 81%"}, {"frequency_cm-1": 236, "symmetry": "A2g", "relative_intensity": null, "raman_active": false, "kinetic_energy": "O 90%"}, {"frequency_cm-1": 241, "symmetry": "A1u", "relative_intensity": null, "raman_active": false, "kinetic_energy": "O 99%"}, {"frequency_cm-1": 258, "symmetry": "A1g", "relative_intensity": null, "raman_active": true, "kinetic_energy": "O 100%"}, {"frequency_cm-1": 288, "symmetry": "Eu (⊥ c)", "relative_intensity": 62, "raman_active": false, "kinetic_energy": "O 69%, Nb 30%"}, {"frequency_cm-1": 292, "symmetry": "Eg", "relative_intensity": null, "raman_active": true, "kinetic_energy": "O 63%, Nb 36%"}, {"frequency_cm-1": 309, "symmetry": "Eu (⊥ c)", "relative_intensity": 7, "raman_active": false, "kinetic_energy": "Sb 49%, Nb 29%, O 22%"}, {"frequency_cm-1": 311, "symmetry": "Eg", "relative_intensity": null, "raman_active": true, "kinetic_energy": "Sb 49%, O 29%, Nb 22%"}, {"frequency_cm-1": 439, "symmetry": "Eu (⊥ c)", "relative_intensity": 100, "raman_active": false, "kinetic_energy": "O 94%", "motion": "stretches Nb–O"}, {"frequency_cm-1": 448, "symmetry": "Eg", "relative_intensity": null, "raman_active": true, "kinetic_energy": "O 95%", "motion": "stretches Nb–O"}, {"frequency_cm-1": 490, "symmetry": "Eu (⊥ c)", "relative_intensity": 0, "raman_active": false, "kinetic_energy": "O 99%", "motion": "stretches Sb–O"}, {"frequency_cm-1": 502, "symmetry": "Eg", "relative_intensity": null, "raman_active": true, "kinetic_energy": "O 98%", "motion": "stretches Sb–O"}, {"frequency_cm-1": 515, "symmetry": "Eu (⊥ c)", "relative_intensity": 52, "raman_active": false, "kinetic_energy": "O 92%", "motion": "stretches Nb–O"}, {"frequency_cm-1": 520, "symmetry": "Eg", "relative_intensity": null, "raman_active": true, "kinetic_energy": "O 92%", "motion": "stretches Nb–O and Sb–O"}, {"frequency_cm-1": 551, "symmetry": "A2u (∥ c)", "relative_intensity": 41, "raman_active": false, "kinetic_energy": "O 71%", "motion": "stretches Nb–O"}, {"frequency_cm-1": 562, "symmetry": "A2g", "relative_intensity": null, "raman_active": false, "kinetic_energy": "O 96%", "motion": "stretches Sb–O"}, {"frequency_cm-1": 565, "symmetry": "A2u (∥ c)", "relative_intensity": 0, "raman_active": false, "kinetic_energy": "O 96%", "motion": "stretches Sb–O"}, {"frequency_cm-1": 626, "symmetry": "Eu (⊥ c)", "relative_intensity": 1, "raman_active": false, "kinetic_energy": "O 93%", "motion": "stretches Sb–O"}, {"frequency_cm-1": 634, "symmetry": "Eg", "relative_intensity": null, "raman_active": true, "kinetic_energy": "O 93%", "motion": "stretches Sb–O"}, {"frequency_cm-1": 651, "symmetry": "A1g", "relative_intensity": null, "raman_active": true, "kinetic_energy": "O 100%", "motion": "stretches Sb–O"}, {"frequency_cm-1": 652, "symmetry": "A1u", "relative_intensity": null, "raman_active": false, "kinetic_energy": "O 100%", "motion": "stretches Sb–O"}, {"frequency_cm-1": 672, "symmetry": "A2g", "relative_intensity": null, "raman_active": false, "kinetic_energy": "O 76%", "motion": "stretches Nb–O"}, {"frequency_cm-1": 715, "symmetry": "A1g", "relative_intensity": null, "raman_active": true, "kinetic_energy": "O 100%", "motion": "stretches Nb–O"}, {"frequency_cm-1": 716, "symmetry": "A1u", "relative_intensity": null, "raman_active": false, "kinetic_energy": "O 100%", "motion": "stretches Nb–O"}]}, "structure": {"cell": {"a": 5.368, "c": 11.401}, "sites": [["Ba", "2b", 0, 0, 0], ["Nb", "2c", "1/3", "2/3", 0.25], ["Sb", "2d", "2/3", "1/3", 0.25], ["O", "12i", 0.0012, 0.393, 0.6523]], "relaxed_in": "r²SCAN", "starting_structure": "a calculated one from the Alexandria database"}, "ground_state": {"method": "r²SCAN", "program": "dft", "energy_above_hull_meV_per_atom": 47, "magnetic_order": "none"}, "notes_on_the_results": {"notes": ["The Born charges, as means over directions and each element's atoms, are 2.88 for Ba, 5.70 for Nb, 4.51 for Sb and −2.18 for O. A line's dipole needn't follow from the mean Born charges, since their principal values run from 3.86 to 6.62 for Nb, from 2.40 to 5.57 for Sb and from −3.52 to −1.09 for O."]}, "run_times": {"this_property": ["r²SCAN DFPT Γ-point phonons, permittivity and Born charges with their ground state (18 atoms, 48 k-points, further k-points of its own for the field's response): 33 s on 16 vCPUs (AMD EPYC)."]}}